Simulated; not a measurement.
{"formula": "Sr4SbS2", "space_group": "Cmcm", "property": "relaxed structure and formation energy", "method": {"name": "r²SCAN+rVV10", "program": "dft", "known_error": "On compounds with a large volume per atom in our tests, it missed measured formation enthalpies by 0.06 eV per atom and volumes by 1.7% on average. Its competing phases and elements may have used any of our builds. Put on one zero, their energies agreed within 0.13 meV per atom in nine of ten, but about one magnetic run in fifty ended in another state."}, "notes": ["A learned potential took the relaxation's first steps, and DFT finished it. No distortion of lower symmetry was looked for, except any that an order of spins or orbitals brings, so the crystal may be unstable against one.", "The values with spin–orbit coupling rest on a further run, with no atom moved and the spins started along c. All the others leave it out.", "The hull is built from a list of measured and predicted phases of these elements, in the same method. Most of those were relaxed by a learned potential and then loosely by DFT, which in a few left the potential's cell as it was.", "A label such as Sr1 counts that element's sites, in the structure's order.", "The formation energy is relative to fcc Sr (ferromagnetic in r²SCAN+rVV10, unlike the real metal; the moments lower that metal by about 8 meV per Sr atom), rhombohedral Sb and orthorhombic S₈.", "Our list of phases has no other structure of this formula, so none was compared.", "Its gap is called direct or indirect in the zone of the magnetic cell, which is twice as large as the crystal's primitive cell and folds its bands.", "r²SCAN+rVV10 can choose the wrong magnetic order, or give one to a crystal that really has none."], "caution": "Some of these results are doubtful; see the notes after them.", "values": {"formation_energy_eV_per_atom": -1.821, "energy_above_hull_meV_per_atom": 68, "cohesive_energy_eV_per_atom": 4.21, "band_gap_eV": 0.41, "gap_is_direct": false, "least_direct_gap_eV": 0.47, "density_g_per_cm3": 3.93, "volume_Å3_per_atom": 32.36, "magnetic_order": "antiferromagnetic", "kind_of_order_is_decided_in_this_method": true, "net_moment_μB_per_formula_unit": 0.0, "formation_energy_with_spin_orbit_eV_per_atom": -1.821, "band_gap_with_spin_orbit_eV": 0.41, "dimensions_of_bonding": 3, "is_polar": false, "nearest_neighbours_Å": {"Sr–S": 2.91, "Sr–Sb": 3.29}, "neighbours": {"Sr1": "4 S at 3.02 Å and 2 Sb at 3.95 Å [SrS₄ square, angles 85 to 95°]", "Sr2": "2 S at 2.99 Å (140° apart) and 2 Sb at 3.29 Å [SrS₂Sb₂, with angles of 85, 105 and 140°]", "Sr3": "3 S (1 at 2.91 and 2 at 3.07 Å) and 2 Sb at 3.36 Å [SrS₃, with angles of 92 and 93°]", "Sb": "8 Sr (2 at 3.29, 4 at 3.36 and 2 at 3.95 Å) [1 more Sr at 4.62 Å]", "S": "6 Sr at 2.91 to 3.07 Å [SSr₆ octahedron, angles 86 to 95°]"}, "shortest_distances_of_other_pairs_Å": {"Sr–Sr": 3.73}, "lowest_mixture_of_other_formulas": [{"formula": "SrS", "space_group": "Fm-3m", "share_of_atoms": 0.571, "formation_energy_eV_per_atom": -2.489, "structure_is_from": "the Materials Project"}, {"formula": "Sr5Sb3", "space_group": "P6_3/mcm", "share_of_atoms": 0.381, "formation_energy_eV_per_atom": -1.224, "structure_is_from": "the Materials Project"}, {"formula": "Sr", "share_of_atoms": 0.048}], "energy_above_that_mixture_meV_per_atom": 68}, "structure": {"cell": {"a": 4.446, "b": 14.096, "c": 14.455}, "sites": [["Sr", "4a", 0, 0, 0], ["Sr", "4c", 0, 0.4402, 0.25], ["Sr", "8f", 0, 0.2679, 0.621], ["Sb", "4c", 0, 0.1124, 0.25], ["S", "8f", 0, 0.3671, 0.0558]], "relaxed_in": "r²SCAN+rVV10", "before_relaxation": {"source": "a calculated one from the Alexandria database", "space_group": "Cmcm", "cell": {"a": 4.476, "b": 14.219, "c": 14.58}, "sites": [["Sr", "4a", 0, 0, 0], ["Sr", "4c", 0, 0.4413, 0.25], ["Sr", "8f", 0, 0.268, 0.6203], ["Sb", "4c", 0, 0.113, 0.25], ["S", "8f", 0, 0.3673, 0.0561]]}}, "notes_on_the_results": {"notes": ["Through its 4 S, Sr1 shares edges with 4 Sr, and corners with 12 Sr (Sr–S–Sr 92 to 178°). Through its 2 S, Sr2 shares corners with 10 Sr (Sr–S–Sr 86 to 171°). Through its 3 S, Sr3 shares edges with 3 Sr, and corners with 9 Sr (Sr–S–Sr 86 to 178°). That count leaves out Sb.", "In r²SCAN+rVV10, a gap as narrow as this crystal's is often half the real one, or less."]}, "run_times": {"relaxation_and_ground_state": ["The learned potential PET-MAD, first guess at the structure, which DFT may not use (14 atoms): 12 s on 4 vCPUs (AMD EPYC).", "r²SCAN+rVV10 single point, 2 runs (14 atoms): 21 s (24 k-points, spin-polarised) and 21 s (80 k-points, light settings) on 4 vCPUs (AMD EPYC).", "r²SCAN+rVV10 single point, 11 runs: from 8 s (14 atoms, 80 k-points, spin-polarised, light settings) to 39 s (28 atoms, 96 k-points, spin-polarised) on 16 vCPUs (AMD EPYC), summing to 2.9 min.", "r²SCAN+rVV10 relaxation, 2 runs (14 atoms, 5 steps): 15 s (96 k-points) and 22 s (80 k-points, spin-polarised) on 16 vCPUs (AMD EPYC).", "r²SCAN+rVV10 single point with band energies, 3 runs (28 atoms, spin-polarised): from 21 s (12 k-points, bands at 11 k-points) to 82 s (96 k-points, bands at 63 k-points) on 16 vCPUs (AMD EPYC), summing to 2.8 min.", "r²SCAN+rVV10+SOC single point with band energies (28 atoms, 12 k-points, bands at 11 k-points): 88 s on 16 vCPUs (AMD EPYC).", "Together these used 2.1 vCPU-hours."]}}